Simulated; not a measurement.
{"material": "Nb₃Se₄ on AlGaAs₂(110)", "family": "metallic compounds on III–V and II–VI semiconductors", "design": {"semiconductor": "AlGaAs2", "face": "(110)", "contact": "Nb3Se4"}, "name": "Nb₃Se₄ on AlGaAs₂(110)", "semiconductor": "AlGaAs2", "semiconductor_face": "(110)", "contact": "Nb3Se4", "contact_structure": "relaxed from COD 1528080", "contact_space_group": "P6_3/m", "spin": "none, so any magnetic order is left out", "terminating_element": null, "segregated_element": null, "method": "Periodic cells of alternating semiconductor and contact, each with two interfaces and its own orientation of the contact, which takes the strain. The learned potential PET-MAD chose each cell's endings and arrangement. Our DFT code then relaxed all but the semiconductor's middle in r²SCAN (PAW, 480 eV). A barrier joins r²SCAN's Fermi level to the bulk's HSE06 band edges through the electrostatic potential in that middle, with spin–orbit coupling in the valence edge. It and the interface energy are means of the cell's two interfaces. The interface energy is against the bulk semiconductor and the strained contact, whose strain energy is the learned potential's, at the chemical potentials given, which are in the middle of any range that is left free, and against the pure element for any added atoms. That with no reservoir has each cell at the potentials that favour it least, of those that the two crystals allow with the difference between the two mixed elements held as given. A relaxation has settled once its forces are under 0.12 eV/Å and the next step promises under 0.03 eV, or once they are under 0.35 eV/Å and two steps have gained under 0.03 eV.", "check_against_measurements": {"summary": "This method failed its comparison with measurements on such contacts. Against 47 published barriers of cleanly laid contacts on III–V crystals, nearly all pure metals and two on an antimony-covered face, it was 0.30 eV off (root mean square), and 0.19 eV too low on average. The difference between two contacts on one crystal was 0.22 eV off, which is worse than the 0.17 eV of predicting none, though the difference between two semiconductors under one metal did beat that. These compounds, the ordered alloys and interface energies are unchecked. So these values are this method's, and aren't known to be a real contact's.", "properties": {}}, "notes": ["with one cell, the barrier is that of the arrangement found, and another search could give a different one", "arsenic's chemical potential is against its layers as r²SCAN relaxed them, which lie much further apart than in grey arsenic", "every interface is clean and at 0 K; the search lets the outer 3 to 4 Å of each crystal mix, which for a reactive metal can take up most or all of the contact, as that may be only 11 Å thick", "the search is short and can miss the lowest arrangement, and the barriers have no image lowering or band bending", "the k-mesh is shifted to leave out the zone's centre, so states at a band's very edge aren't sampled; a negative barrier means that the Fermi level lies in the band, and its size is rough", "VASP supplied the band edges' small steps from the k-mesh to the true extrema, and the spin–orbit shift", "the two mixed elements' chemical potentials differ as the energies of formation of AlAs and GaAs do, or as nearly as the contact allows", "AlGaAs₂ is an ordered crystal, which stands for the alloy with equal parts", "a parent compound's calculated gap is 0.2 to 0.4 eV too narrow, so this crystal's is probably narrower than the real alloy's"], "electron_barrier_eV": 1.04, "hole_barrier_eV": 0.7, "hse06_band_gap_eV": 1.74, "interface_energy_J_per_m2": 0.81, "interface_energy_with_no_reservoir_J_per_m2": 0.95, "values_are": "means over the cells", "cells_without_a_result": 0, "barrier_standard_error_eV": 0.14, "barrier_standard_error_is": "from the 0.14 eV by which such a contact's cells usually scatter", "chemical_potentials_against_the_elements_eV": {"Al": -0.79, "Ga": -0.45, "As": -0.45, "Nb": -1.2, "Se": -0.9}, "cells": [{"contact_face": "(10-10)", "contact_strains_percent": [-0.1, -2.9], "area_angstrom2": 68.3, "formula": "Al21As45Ga24Nb20Se28", "electron_barrier_eV": 1.04, "hole_barrier_eV": 0.7, "interface_energy_J_per_m2": 0.81, "k_mesh": [4, 4, 1], "largest_force_eV_per_angstrom": 0.062, "relaxation_settled": true, "thickest_mixed_layer_angstrom": 0.0, "contact_atoms": 48, "contact_atoms_over_3.6_angstrom_from_the_semiconductors": 48, "structure_from_the_learned_potential": {"lattice_angstrom": [[4.015, 5.667, 0.0], [-8.029, 5.667, 0.0], [3.766, -0.667, 47.23]], "species": ["Nb", "Nb", "Nb", "Nb", "Nb", "Nb", "Nb", "Nb", "Se", "Se", "Se", "Se", "Se", "Se", "As", "As", "As", "Ga", "Ga", "Ga", "Al", "Al", "Al", "As", "As", "As", "As", "As", "As", "Ga", "Ga", "Ga", "Al", "Al", "Al", "As", "As", "As", "Ga", "As", "Ga", "As", "Ga", "As", "Al", "Al", "Al", "As", "As", "As", "Ga", "As", "Ga", "As", "Ga", "As", "Al", "Al", "Al", "As", "As", "As", "Ga", "As", "Ga", "As", "Ga", "As", "Al", "Al", "Al", "As", "As", "As", "Ga", "As", "Ga", "As", "Ga", "As", "As", "As", "As", "Al", "Al", "Al", "Ga", "Ga", "Ga", "As", "As", "As", "As", "As", "As", "Al", "Al", "Al", "Ga", "Ga", "Ga", "As", "As", "As", "Se", "Se", "Se", "Se", "Se", "Se", "Nb", "Nb", "Nb", "Nb", "Nb", "Nb", "Nb", "Nb", "Se", "Se", "Se", "Se", "Se", "Se", "Nb", "Nb", "Se", "Se", "Se", "Se", "Nb", "Nb", "Se", "Se", "Se", "Se", "Se", "Se"], "cartesian_positions_angstrom": [[-4.129, 8.297, -20.358], [-6.127, 5.476, -20.36], [1.439, 6.511, -19.205], [-0.575, 3.672, -19.191], [-1.458, 6.407, -19.061], [-3.45, 3.591, -19.061], [-3.996, 10.328, -18.374], [-5.992, 7.505, -18.338], [-3.498, 7.864, -17.82], [-5.52, 5.024, -17.819], [-0.478, 1.474, -17.584], [1.533, 4.325, -17.544], [0.041, 7.49, -17.285], [-1.966, 4.656, -17.248], [-6.004, 7.203, -14.323], [-2.006, 7.231, -14.268], [2.01, 7.228, -14.266], [0.004, 0.39, -13.605], [-4.0, 6.041, -13.601], [-0.002, 6.05, -13.599], [-6.012, 8.476, -12.179], [-2.002, 8.463, -12.133], [-2.003, 2.796, -12.129], [-4.004, 9.886, -12.028], [0.005, 4.21, -12.027], [-4.011, 4.213, -12.018], [-6.017, 7.102, -10.092], [-2.0, 7.097, -10.06], [2.011, 7.099, -10.056], [-4.011, 11.333, -10.012], [-4.011, 5.668, -10.011], [0.007, 5.661, -10.012], [-6.02, 8.485, -8.054], [-2.006, 8.491, -8.041], [-2.007, 2.827, -8.039], [-4.014, 9.9, -8.02], [-4.016, 4.236, -8.019], [0.004, 4.231, -8.019], [-4.015, 5.667, -6.022], [-2.007, 7.089, -6.022], [4.015, 5.667, -6.022], [-6.022, 7.089, -6.022], [0.0, 5.667, -6.022], [-2.007, 1.422, -6.022], [-2.007, 8.5, -4.015], [2.007, 2.833, -4.015], [-2.007, 2.833, -4.015], [-4.015, 4.245, -4.015], [-4.015, 9.911, -4.015], [0.0, 4.245, -4.015], [-4.015, 5.667, -2.007], [-2.007, 7.089, -2.007], [4.015, 5.667, -2.007], [-6.022, 7.089, -2.007], [0.0, 5.667, -2.007], [-2.007, 1.422, -2.007], [-2.007, 8.5, 0.0], [-6.022, 8.5, 0.0], [-2.007, 2.833, 0.0], [-4.015, 4.245, 0.0], [-4.015, 9.911, 0.0], [0.0, 4.245, 0.0], [-4.015, 5.667, 2.007], [-2.007, 7.089, 2.007], [4.015, 5.667, 2.007], [-6.022, 7.089, 2.007], [0.0, 5.667, 2.007], [-2.007, 1.422, 2.007], [-2.007, 8.5, 4.015], [-6.022, 8.5, 4.015], [-2.007, 2.833, 4.015], [-4.015, 4.245, 4.015], [-4.015, 9.911, 4.015], [0.0, 4.245, 4.015], [-4.015, 5.667, 6.022], [-2.007, 7.089, 6.022], [4.015, 5.667, 6.022], [-6.022, 7.089, 6.022], [0.0, 5.667, 6.022], [-2.007, 1.422, 6.022], [0.001, 4.228, 8.016], [-4.018, 9.898, 8.018], [-4.018, 4.234, 8.02], [-2.009, 8.491, 8.04], [-2.011, 2.824, 8.041], [-6.023, 8.482, 8.054], [0.002, 5.656, 10.007], [-4.019, 11.329, 10.01], [-4.015, 5.662, 10.015], [-2.004, 7.091, 10.056], [2.004, 7.097, 10.062], [-6.023, 7.095, 10.09], [-0.008, 4.204, 12.02], [-4.014, 9.874, 12.02], [-4.022, 4.209, 12.025], [-2.01, 8.455, 12.127], [-2.014, 2.792, 12.14], [-6.027, 8.47, 12.175], [-0.011, 6.047, 13.582], [-0.008, 0.379, 13.586], [-4.016, 6.035, 13.612], [-2.014, 7.224, 14.266], [2.003, 7.211, 14.272], [-6.031, 7.2, 14.32], [-2.062, 4.594, 17.221], [-0.059, 7.44, 17.26], [-5.564, 4.928, 17.527], [-3.552, 7.779, 17.555], [1.484, 4.23, 17.793], [-0.533, 1.386, 17.805], [-6.066, 7.423, 18.313], [-4.055, 10.255, 18.348], [-0.58, 5.662, 19.034], [-2.574, 2.843, 19.039], [-3.454, 5.58, 19.162], [-1.456, 8.408, 19.18], [2.094, 3.772, 20.338], [0.1, 0.951, 20.34], [-3.392, 9.775, 20.743], [-5.39, 6.937, 20.716], [1.464, 6.355, 20.682], [-0.545, 3.523, 20.684], [-1.96, 6.64, 20.996], [-3.965, 3.815, 20.992], [-0.145, 5.363, 22.657], [-2.154, 2.531, 22.658], [1.941, 3.885, 23.135], [-0.066, 1.054, 23.136], [-0.198, 7.527, 24.069], [-2.205, 4.696, 24.07], [1.891, 6.05, 24.55], [-0.118, 3.218, 24.551], [-4.33, 10.438, 26.214], [-6.335, 7.612, 26.21], [0.281, 5.059, 26.525], [-1.726, 2.226, 26.527], [-2.901, 7.309, 26.483], [-4.903, 4.471, 26.454]]}, "structure_relaxed_in_r2scan": {"lattice_angstrom": [[4.015, 5.667, 0.0], [-8.029, 5.667, 0.0], [3.762, -0.664, 47.219]], "species": ["Nb", "Nb", "Nb", "Nb", "Nb", "Nb", "Nb", "Nb", "Se", "Se", "Se", "Se", "Se", "Se", "As", "As", "As", "Ga", "Ga", "Ga", "Al", "Al", "Al", "As", "As", "As", "As", "As", "As", "Ga", "Ga", "Ga", "Al", "Al", "Al", "As", "As", "As", "Ga", "As", "Ga", "As", "Ga", "As", "Al", "Al", "Al", "As", "As", "As", "Ga", "As", "Ga", "As", "Ga", "As", "Al", "Al", "Al", "As", "As", "As", "Ga", "As", "Ga", "As", "Ga", "As", "Al", "Al", "Al", "As", "As", "As", "Ga", "As", "Ga", "As", "Ga", "As", "As", "As", "As", "Al", "Al", "Al", "Ga", "Ga", "Ga", "As", "As", "As", "As", "As", "As", "Al", "Al", "Al", "Ga", "Ga", "Ga", "As", "As", "As", "Se", "Se", "Se", "Se", "Se", "Se", "Nb", "Nb", "Nb", "Nb", "Nb", "Nb", "Nb", "Nb", "Se", "Se", "Se", "Se", "Se", "Se", "Nb", "Nb", "Se", "Se", "Se", "Se", "Nb", "Nb", "Se", "Se", "Se", "Se", "Se", "Se"], "cartesian_positions_angstrom": [[-4.135, 8.306, -20.345], [-6.135, 5.48, -20.348], [1.512, 6.48, -19.198], [-0.525, 3.619, -19.185], [-1.503, 6.435, -19.102], [-3.487, 3.619, -19.099], [-3.991, 10.33, -18.35], [-5.992, 7.503, -18.321], [-3.495, 7.862, -17.802], [-5.511, 5.024, -17.801], [-0.457, 1.456, -17.542], [1.554, 4.315, -17.529], [0.076, 7.461, -17.333], [-1.927, 4.629, -17.298], [-6.018, 7.208, -14.297], [-2.021, 7.242, -14.256], [2.001, 7.235, -14.244], [-0.008, 0.394, -13.59], [-4.009, 6.046, -13.591], [-0.013, 6.062, -13.594], [-6.027, 8.473, -12.161], [-2.017, 8.466, -12.122], [-2.013, 2.799, -12.115], [-4.02, 9.886, -12.02], [-0.007, 4.217, -12.027], [-4.022, 4.213, -12.014], [-6.023, 7.102, -10.083], [-2.006, 7.094, -10.058], [2.006, 7.095, -10.052], [-4.018, 11.333, -10.012], [-4.018, 5.666, -10.013], [0.0, 5.66, -10.013], [-6.025, 8.488, -8.049], [-2.01, 8.49, -8.04], [-2.011, 2.826, -8.037], [-4.017, 9.907, -8.02], [-4.019, 4.243, -8.018], [-0.001, 4.239, -8.018], [-4.015, 5.667, -6.022], [-2.007, 7.089, -6.022], [4.015, 5.667, -6.022], [-6.022, 7.089, -6.022], [0.0, 5.667, -6.022], [-2.007, 1.422, -6.022], [-2.007, 8.5, -4.015], [2.007, 2.833, -4.015], [-2.007, 2.833, -4.015], [-4.015, 4.245, -4.015], [-4.015, 9.911, -4.015], [0.0, 4.245, -4.015], [-4.015, 5.667, -2.007], [-2.007, 7.089, -2.007], [4.015, 5.667, -2.007], [-6.022, 7.089, -2.007], [0.0, 5.667, -2.007], [-2.007, 1.422, -2.007], [-2.007, 8.5, 0.0], [-6.022, 8.5, 0.0], [-2.007, 2.833, 0.0], [-4.015, 4.245, 0.0], [-4.015, 9.911, 0.0], [0.0, 4.245, 0.0], [-4.015, 5.667, 2.007], [-2.007, 7.089, 2.007], [4.015, 5.667, 2.007], [-6.022, 7.089, 2.007], [0.0, 5.667, 2.007], [-2.007, 1.422, 2.007], [-2.007, 8.5, 4.015], [-6.022, 8.5, 4.015], [-2.007, 2.833, 4.015], [-4.015, 4.245, 4.015], [-4.015, 9.911, 4.015], [0.0, 4.245, 4.015], [-4.015, 5.667, 6.022], [-2.007, 7.089, 6.022], [4.015, 5.667, 6.022], [-6.022, 7.089, 6.022], [0.0, 5.667, 6.022], [-2.007, 1.422, 6.022], [-0.002, 4.236, 8.016], [-4.018, 9.906, 8.018], [-4.019, 4.241, 8.018], [-2.01, 8.491, 8.037], [-2.012, 2.824, 8.04], [-6.025, 8.486, 8.048], [-0.001, 5.658, 10.009], [-4.019, 11.331, 10.01], [-4.016, 5.66, 10.015], [-2.007, 7.091, 10.052], [2.004, 7.094, 10.059], [-6.022, 7.094, 10.078], [-0.007, 4.21, 12.018], [-4.02, 9.876, 12.013], [-4.021, 4.212, 12.022], [-2.013, 8.462, 12.113], [-2.013, 2.794, 12.128], [-6.029, 8.468, 12.152], [-0.006, 6.055, 13.581], [-0.006, 0.384, 13.579], [-4.016, 6.04, 13.609], [-2.012, 7.233, 14.243], [2.008, 7.219, 14.259], [-6.03, 7.213, 14.291], [-2.093, 4.609, 17.278], [-0.085, 7.455, 17.315], [-5.574, 4.926, 17.516], [-3.565, 7.788, 17.517], [1.488, 4.22, 17.778], [-0.525, 1.381, 17.783], [-6.057, 7.41, 18.3], [-4.047, 10.244, 18.33], [-0.535, 5.626, 19.079], [-2.517, 2.807, 19.083], [-3.49, 5.632, 19.164], [-1.528, 8.424, 19.18], [2.111, 3.763, 20.327], [0.114, 0.937, 20.325], [-3.386, 9.769, 20.757], [-5.382, 6.934, 20.732], [1.484, 6.339, 20.694], [-0.521, 3.505, 20.697], [-1.945, 6.626, 20.99], [-3.958, 3.806, 20.963], [-0.139, 5.359, 22.652], [-2.151, 2.529, 22.649], [1.95, 3.88, 23.137], [-0.058, 1.05, 23.136], [-0.201, 7.529, 24.063], [-2.21, 4.699, 24.063], [1.891, 6.05, 24.55], [-0.12, 3.22, 24.548], [-4.332, 10.441, 26.232], [-6.342, 7.618, 26.215], [0.261, 5.075, 26.503], [-1.743, 2.24, 26.506], [-2.905, 7.312, 26.467], [-4.905, 4.477, 26.443]]}}], "notes_on_the_results": {"notes": ["the search could add or remove atoms at the chemical potentials given, as if from a reservoir, and the interface energy includes what that gained; had the two crystals been their only source, with pure elements left over or the alloy's proportions shifted, the same cells would give 0.95 J/m², or less if those elements reacted in turn"]}, "run_times": ["structure search with the learned potential PET-MAD (138 atoms): 972 s on 16 vCPUs (AMD EPYC).", "r²SCAN relaxation in our DFT code (138 atoms): 198 s on 16 vCPUs (AMD EPYC).", "r²SCAN single point in our DFT code (138 atoms): 617 s on 60 vCPUs (Intel Xeon)."]}